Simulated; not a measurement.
{"formula": "Zn3Al2Se6", "space_group": "R3", "property": "Seebeck coefficient against doping and temperature", "of": {"carriers": "holes"}, "method": {"name": "Boltzmann equation at a constant relaxation time, on HSE06's bands with spin–orbit coupling, as our own script fitted them to its levels and r²SCAN's", "program": "The DFT code and BoltzTraP2 26.3.1", "known_error": "In our only tests with gaps over 1 eV in r²SCAN, on three oxides and TiCoSb, whose gaps reach 2.2 eV, it fell short of all 14 measured coefficients, typically by a third."}, "notes": ["BoltzTraP2 interpolated the bands from 150 k-points that symmetry leaves distinct, and misses further points near the edges by about 1 meV.", "Each mass is that of one parabolic band with as many holes and the same conductivity or Seebeck coefficient.", "The values without an axis are for grains of all orientations side by side.", "While one sign of carrier conducts, the coefficient depends on how the relaxation time changes with energy, and not on its length. The second set of values has scattering in proportion to the density of states, which in doped crystals missed measurements by more, nearly always falling short, and sometimes had the wrong sign.", "The highest power factor is sought among the dopings of 10¹⁷ to 10²¹ per cm³ that give the coefficient the carriers' own sign, and leave the Fermi level within 0.5 eV of the gap.", "Doping only moves the Fermi level in the static crystal's bands, which is crude at 10²¹ per cm³. Phonon drag and polarons are left out, and whether the crystal can be so doped or so heated isn't calculated.", "The remaining notes are on the crystal's structure and ground state.", "The gap in r²SCAN is typically 20 to 30% too narrow, by our tests."], "values": {"net_doping_per_cm3": [1e+18, 1e+19, 1e+20, 1e+21], "seebeck_coefficient_microvolt_per_K": {"300 K": [544, 348, 166, 52], "600 K": [644, 446, 254, 98], "900 K": [702, 504, 309, 134]}, "seebeck_coefficient_with_scattering_by_density_of_states_microvolt_per_K": {"300 K": [484, 288, 117, 20], "600 K": [582, 384, 195, 47], "900 K": [637, 439, 245, 78]}, "seebeck_coefficient_by_axis_microvolt_per_K": {"a": {"300 K": [578, 381, 199, 62], "600 K": [680, 482, 287, 114], "900 K": [733, 534, 338, 154]}, "c": {"300 K": [535, 338, 155, 45], "600 K": [629, 431, 239, 87], "900 K": [685, 487, 292, 120]}}, "conductivity_over_relaxation_time_1e18_per_ohm_m_s": {"300 K": [0.028, 0.28, 2.6, 21], "600 K": [0.024, 0.24, 2.3, 19], "900 K": [0.021, 0.21, 2.1, 18]}, "conductivity_over_relaxation_time_by_axis_1e18_per_ohm_m_s": {"a": {"300 K": [0.0096, 0.097, 1.0, 12], "600 K": [0.011, 0.11, 1.1, 12], "900 K": [0.011, 0.11, 1.1, 11]}, "c": {"300 K": [0.065, 0.64, 5.8, 37], "600 K": [0.05, 0.5, 4.7, 34], "900 K": [0.041, 0.4, 3.9, 31]}}, "fermi_level_below_the_valence_band_top_eV": {"300 K": [-0.1, -0.04, 0.03, 0.2], "600 K": [-0.26, -0.14, -0.01, 0.18], "900 K": [-0.45, -0.27, -0.08, 0.15]}, "conductivity_mass_in_electron_masses": {"300 K": [1.0, 1.0, 1.1, 1.4], "600 K": [1.2, 1.2, 1.2, 1.5], "900 K": [1.3, 1.3, 1.4, 1.6]}, "seebeck_mass_in_electron_masses": {"300 K": [1.5, 1.5, 1.5, 1.8], "600 K": [1.6, 1.6, 1.6, 1.8], "900 K": [1.7, 1.7, 1.7, 1.7]}, "highest_power_factor_over_relaxation_time_1e10_W_per_m_K2_s": {"300 K": 7.4, "600 K": 20, "900 K": 33}, "doping_at_that_power_factor_per_cm3": {"300 K": 2e+20, "600 K": 5e+20, "900 K": 7e+20}, "seebeck_coefficient_at_that_power_factor_microvolt_per_K": {"300 K": 136, "600 K": 138, "900 K": 155}, "gap_of_these_bands_eV": 2.76}, "structure": {"cell": {"a": 6.871, "c": 19.322}, "sites": [["Zn", "9b", 0.0058, 0.3153, 0], ["Al", "3a", 0, 0, 0.1646], ["Al", "3a", 0, 0, 0.501], ["Se", "3a", 0, 0, 0.29], ["Se", "3a", 0, 0, 0.6267], ["Se", "3a", 0, 0, 0.9476], ["Se", "9b", 0.0031, 0.3348, 0.1273]], "relaxed_in": "r²SCAN", "starting_structure": "a calculated one, made by putting other elements into a structure from the Materials Project or the Crystallography Open Database and relaxing it with the learned potential PET-OMat"}, "ground_state": {"method": "r²SCAN", "program": "dft", "energy_above_hull_meV_per_atom": 21, "magnetic_order": "none"}, "notes_on_the_results": {"notes": ["The bands are r²SCAN's, corrected by a fit to HSE06's own levels at 34 k-points. Near the edges the fit misses a point that is left out of it by about 2 meV, on average.", "The bands have a gap of 2.76 eV, against a gap of 2.31 eV in r²SCAN with spin–orbit coupling.", "Within 0.3 eV of their top, the valence bands have maxima at Γ (one valley) and at Γ (one valley, 0.09 eV lower)."]}, "run_times": {"this_property": ["r²SCAN+SOC single point with band energies, 5 runs (11 atoms, 50 k-points): from 12 s (bands at 4 k-points) to 47 s (bands at 97 k-points) on 16 vCPUs, summing to 2.3 min.", "Gaussian-process model of a hybrid's correction to the bands, 3 runs: 1 to 2 s each on 4 vCPUs (Intel Xeon), summing to 5 s.", "HSE06+SOC single point with band energies, 2 runs (11 atoms, 16 k-points, light settings): 4.2 min (bands at 12 k-points) and 7.5 min (bands at 18 k-points) on 16 vCPUs.", "BoltzTraP2, band interpolation and Boltzmann transport (11 atoms, 14 bands, 150 irreducible k-points): 6 s on 4 vCPUs (Intel Xeon).", "BoltzTraP2, band interpolation and search for valleys (11 atoms, 14 bands, 150 irreducible k-points): 3 s on 4 vCPUs (Intel Xeon).", "Together these used 3.7 vCPU-hours."]}}